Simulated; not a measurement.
{"material": "amorphous SiO₂/largely crystalline HfO₂ with an oxide layer of 50% Ge and 50% V, at 3.6×10¹⁴ cations/cm²", "family": "thinner and thicker dipole layers between amorphous silica and largely crystalline hafnia", "design": {"dopant": "V", "codopant": "Ge", "share": 50, "cations": 4}, "added_cations_1e14_per_cm2": {"Ge": 1.81, "V": 1.81}, "method": "Learned potentials made this structure. NEP89 quenched the two films, and PET-MAD relaxed them, and then, with every mass set to 25 u, melted the middle of the stack at 5000 K, held it at 3200 K for 4.5 ps, cooled it to 1400 K in 9 ps and then to 100 K, and relaxed it. r²SCAN at 500 eV (PAW, Γ point, dipole correction) then relaxed it for up to 12 steps, towards 0.12 eV/Å. Atoms tagged 0 stayed where the potentials put them, and those tagged 2 moved as one body. The undoped stacks' and crystalline oxides' values were calculated beforehand in the DFT code, with the same PAW files. A threshold shift is the vacuum step of a blank, which is the same stack with a layer of HfO₂, less this stack's. The blank's layer has as many cations as this one. What HSE06 adds to the blank is taken from a blank with eight. No cell was tested for whether bonds still join the silica to the hafnia.", "check_against_measurements": "At this dose the method failed its check. With La, Al and Y, mean shifts from the blank were 0.165 V off, where predicting no shift gives 0.166, though the three came out in the measured order. From the stack with no layer, which wasn't the check's zero, they were 0.05 V off. The measured values were interpolated or scaled from other doses, and the other elements and quantities are unchecked at this one. No measured shift was compared for Ge. No measured shift was compared for V.", "limits": "There is no silicon channel, gate metal or fixed charge, and the layer was put at the interface by hand. The potentials have no explicit long-range electrostatics. PET-MAD's energies favour large dipoles more than r²SCAN's do, so it probably exaggerates differences between layers. The slab's free faces can set its gap. The melt's height is fixed by an assumed volume for each oxide, which the added thickness mostly repeats.", "note": "This is one small glass. Its step scatters from glass to glass by 0.6 to 1.2 V, depending on the layer, so only the mean of many is a prediction. A state's shares are as the DFT code divides it among the atoms, and another division would give other shares.", "zero_of_the_shifts": "The blank only adds HfO₂ to HfO₂, which should shift nothing, yet its vacuum step lies 0.21 ± 0.05 V from that of the stack with no layer, for an unknown cause. So the zero of these shifts is unsure by about that much, and those from the blank were mostly more negative than the measured ones. This layer's mean shift is negative from the blank and positive from the stack with no layer, so the calculation doesn't show which way it moves a threshold.", "threshold_shift_of_all_cells_V": {"mean": -0.14, "standard_error": 0.072, "cells": 121, "mean_from_the_stack_with_no_layer": 0.063}, "r2SCAN": {"vacuum_step_hafnia_less_silica_eV": -0.675, "slab_gap_eV": 2.256, "highest_filled_state_shares": {"Si": 0.0, "O": 0.96, "Hf": 0.04, "V": 0.0, "Ge": 0.0}, "lowest_empty_state_shares": {"Si": 0.01, "O": 0.27, "Hf": 0.0, "V": 0.71, "Ge": 0.01}, "threshold_shift_V": -1.131, "largest_force_left_eV_per_angstrom": 0.042, "dopants": {"Ge": {"effective_coordination_number": 3.97, "oxygen_bond_angstrom": 1.751, "share_of_its_oxygens_on_Si": 0.29, "share_of_its_oxygens_on_Hf": 0.43}, "V": {"effective_coordination_number": 3.9, "oxygen_bond_angstrom": 1.717, "share_of_its_oxygens_on_Si": 0.5, "share_of_its_oxygens_on_Hf": 0.25}}, "Si_O_Si_bridges": 43, "oxygens_on_one_Si": 10, "O_O_bonds": 0}, "structure_from_the_learned_potentials": {"cell_angstrom": [10.5, 10.5, 28.0], "elements": "Si O O Si O O Si O O O O O O O O O O O Si Si O Si O O O O Si Si O O Si O O Si Si O Si O Si Si O O O O Si Si O O O O O O O Si Si O O O Si Si Si O O Si O O O Si O O O Si O Hf Hf O Hf O O O Hf O O Hf O O O O O O Hf Hf Hf O O O O Hf O Hf Hf O O Hf Hf O O Hf O Hf Hf O Hf O Hf O Hf O O O O O Hf O O Hf O O O Hf O O O O O O O O O O O Hf O Hf O O O O V O O Ge V O O Ge O", "tags": "1101100101110010011011110110010001000101000001111001001000110110100010101112221221122122211212112222111212211222211211112211221211212112212211121111111111111", "positions_angstrom": [[8.005, 0.716, 11.027], [3.75, 7.871, 11.951], [6.627, 9.704, 5.485], [0.624, 2.946, 12.734], [7.932, 6.241, 12.344], [6.718, 4.893, 7.679], [4.509, 2.993, 8.392], [5.881, 2.947, 9.252], [7.6, 8.615, 7.777], [8.339, 9.381, 17.113], [2.186, 4.706, 14.87], [8.62, 0.042, 12.388], [5.556, 5.339, 5.342], [1.045, 4.351, 6.002], [7.314, 10.13, 10.005], [8.348, 3.036, 8.342], [1.243, 9.675, 5.616], [7.632, 4.774, 10.173], [3.178, 8.311, 10.474], [0.204, 8.68, 6.392], [3.357, 6.894, 9.716], [9.486, 0.343, 13.736], [7.582, 5.184, 14.865], [1.621, 8.771, 10.389], [4.457, 6.346, 7.461], [10.267, 1.736, 13.399], [4.57, 6.508, 12.336], [7.862, 9.688, 6.562], [9.864, 2.401, 6.305], [0.664, 2.92, 11.08], [4.021, 10.445, 8.502], [7.293, 3.114, 5.894], [2.915, 6.08, 5.369], [0.189, 2.124, 9.737], [3.371, 5.82, 8.524], [4.822, 3.277, 6.812], [7.117, 3.914, 8.923], [9.138, 1.65, 10.283], [1.555, 5.878, 6.258], [7.178, 6.134, 10.914], [3.652, 4.265, 8.942], [3.831, 10.454, 5.381], [1.917, 5.953, 7.839], [3.85, 1.557, 8.591], [6.113, 4.17, 6.34], [0.774, 8.455, 14.831], [5.577, 6.064, 11.149], [2.272, 3.76, 17.941], [6.659, 1.5, 11.516], [1.891, 1.73, 6.234], [5.171, 9.845, 7.52], [4.037, 9.575, 9.872], [8.015, 0.734, 7.05], [0.844, 2.901, 6.739], [0.696, 5.314, 14.613], [9.223, 9.119, 5.884], [2.683, 10.059, 7.666], [0.941, 3.118, 8.352], [0.473, 9.493, 9.489], [7.996, 8.793, 9.384], [2.395, 0.167, 6.179], [3.564, 5.261, 12.607], [9.506, 9.036, 10.008], [8.362, 2.306, 6.871], [0.41, 8.645, 16.458], [4.749, 7.971, 5.462], [0.517, 7.113, 6.001], [4.431, 6.442, 5.847], [7.472, 7.419, 10.017], [0.293, 8.938, 7.999], [3.994, 0.04, 12.662], [5.069, 9.499, 5.921], [6.01, 0.176, 16.873], [6.18, 2.21, 18.5], [8.89, 0.857, 17.254], [3.747, 9.296, 20.839], [4.864, 7.548, 21.128], [6.229, 0.545, 22.6], [5.038, 7.603, 18.948], [3.746, 5.801, 20.839], [4.862, 0.546, 21.125], [6.18, 0.426, 14.069], [0.776, 0.612, 9.499], [7.528, 9.29, 22.228], [3.747, 2.298, 20.837], [10.462, 7.774, 18.866], [8.997, 5.794, 20.84], [6.274, 2.29, 20.642], [8.672, 0.54, 22.65], [7.647, 0.66, 18.85], [9.087, 7.536, 17.489], [2.279, 9.295, 22.232], [3.433, 4.571, 16.588], [3.423, 4.048, 22.652], [8.616, 0.45, 15.134], [5.762, 4.108, 19.04], [8.672, 4.039, 22.649], [4.862, 4.049, 21.125], [8.677, 7.542, 22.656], [7.524, 2.29, 22.226], [3.92, 0.638, 17.197], [5.117, 5.68, 17.002], [10.443, 9.553, 13.968], [2.276, 2.297, 22.227], [4.259, 7.637, 16.865], [0.98, 4.047, 22.601], [8.999, 9.29, 20.839], [1.237, 9.353, 18.415], [7.915, 7.892, 14.728], [10.116, 7.542, 21.131], [10.112, 4.042, 21.126], [1.028, 9.285, 20.648], [7.527, 5.791, 22.228], [7.757, 7.683, 18.991], [6.613, 9.371, 18.568], [3.428, 7.549, 22.658], [1.072, 2.414, 18.536], [8.156, 5.689, 17.563], [2.741, 6.43, 16.705], [10.317, 0.363, 18.744], [6.275, 9.288, 20.644], [6.235, 7.542, 22.602], [6.798, 9.552, 15.387], [4.41, 3.73, 14.92], [6.23, 4.045, 22.6], [2.276, 5.797, 22.231], [5.042, 0.452, 19.057], [1.024, 2.29, 20.644], [7.754, 2.632, 17.21], [9.234, 4.033, 17.165], [6.275, 5.792, 20.643], [2.24, 0.782, 18.33], [1.025, 5.791, 20.646], [10.06, 3.86, 18.944], [4.547, 2.504, 17.323], [3.423, 0.548, 22.65], [8.996, 2.289, 20.836], [10.358, 2.255, 16.879], [0.985, 7.541, 22.607], [0.981, 0.547, 22.601], [0.146, 4.389, 13.348], [6.37, 6.014, 18.548], [6.309, 8.064, 16.876], [10.113, 0.541, 21.126], [3.1, 9.104, 17.62], [4.689, 2.746, 12.604], [2.165, 2.703, 13.19], [10.323, 5.133, 15.966], [7.271, 6.469, 13.974], [5.514, 6.7, 13.656], [4.766, 8.884, 15.147], [3.58, 9.887, 14.257], [3.564, 3.732, 13.494], [0.509, 6.92, 14.326], [3.225, 0.691, 15.347], [5.422, 1.141, 12.703], [2.314, 8.704, 14.422]]}, "structure_after_r2SCAN": {"cell_angstrom": [10.5, 10.5, 28.0], "elements": "Si O O Si O O Si O O O O O O O O O O O Si Si O Si O O O O Si Si O O Si O O Si Si O Si O Si Si O O O O Si Si O O O O O O O Si Si O O O Si Si Si O O Si O O O Si O O O Si O Hf Hf O Hf O O O Hf O O Hf O O O O O O Hf Hf Hf O O O O Hf O Hf Hf O O Hf Hf O O Hf O Hf Hf O Hf O Hf O Hf O O O O O Hf O O Hf O O O Hf O O O O O O O O O O O Hf O Hf O O O O V O O Ge V O O Ge O", "tags": "1101100101110010011011110110010001000101000001111001001000110110100010101112221221122122211212112222111212211222211211112211221211212112212211121111111111111", "positions_angstrom": [[8.094, 0.821, 10.895], [3.826, 7.989, 11.926], [6.627, 9.704, 5.485], [0.703, 3.246, 12.59], [7.984, 6.228, 12.344], [6.718, 4.893, 7.679], [4.509, 2.993, 8.392], [5.876, 2.958, 9.239], [7.6, 8.615, 7.777], [8.362, 9.899, 16.87], [2.325, 5.123, 14.603], [8.681, 0.205, 12.281], [5.556, 5.339, 5.342], [1.045, 4.351, 6.002], [7.333, 10.183, 9.966], [8.348, 3.036, 8.342], [1.243, 9.675, 5.616], [7.65, 4.778, 10.165], [3.196, 8.329, 10.453], [0.204, 8.68, 6.392], [3.357, 6.896, 9.719], [9.567, 0.679, 13.555], [7.776, 5.367, 14.933], [1.643, 8.787, 10.37], [4.457, 6.346, 7.461], [10.223, 2.121, 13.214], [4.671, 6.632, 12.239], [7.862, 9.688, 6.562], [9.864, 2.401, 6.305], [0.771, 3.075, 10.959], [4.021, 10.445, 8.502], [7.293, 3.114, 5.894], [2.915, 6.08, 5.369], [0.305, 2.172, 9.69], [3.371, 5.82, 8.524], [4.822, 3.277, 6.812], [7.117, 3.914, 8.923], [9.267, 1.694, 10.162], [1.555, 5.878, 6.258], [7.286, 6.177, 10.877], [3.652, 4.265, 8.942], [3.831, 10.454, 5.381], [1.917, 5.953, 7.839], [3.85, 1.557, 8.591], [6.113, 4.17, 6.34], [0.903, 8.841, 14.626], [5.684, 6.274, 11.034], [2.37, 4.275, 17.662], [6.816, 1.728, 11.326], [1.891, 1.73, 6.234], [5.171, 9.845, 7.52], [4.064, 9.567, 9.842], [8.015, 0.734, 7.05], [0.844, 2.901, 6.739], [0.842, 5.727, 14.326], [9.223, 9.119, 5.884], [2.683, 10.059, 7.666], [0.941, 3.118, 8.352], [0.537, 9.56, 9.465], [8.062, 8.854, 9.368], [2.395, 0.167, 6.179], [3.618, 5.402, 12.331], [9.548, 9.217, 9.99], [8.362, 2.306, 6.871], [0.457, 9.058, 16.221], [4.749, 7.971, 5.462], [0.517, 7.113, 6.001], [4.431, 6.442, 5.847], [7.726, 7.431, 10.004], [0.293, 8.938, 7.999], [4.152, 0.26, 12.377], [5.069, 9.499, 5.921], [5.894, 0.394, 16.577], [6.225, 2.844, 18.24], [8.929, 1.401, 16.992], [3.805, 9.94, 20.56], [4.922, 8.191, 20.849], [6.287, 1.188, 22.321], [5.086, 8.218, 18.677], [3.803, 6.445, 20.561], [4.92, 1.19, 20.846], [6.275, 0.767, 13.875], [0.917, 0.658, 9.482], [7.586, 9.934, 21.95], [3.805, 2.942, 20.559], [10.528, 8.39, 18.664], [9.055, 6.437, 20.561], [6.331, 2.934, 20.363], [8.73, 1.184, 22.372], [7.637, 1.225, 18.526], [9.148, 8.097, 17.322], [2.337, 9.938, 21.954], [3.553, 5.046, 16.311], [3.481, 4.692, 22.373], [8.685, 0.813, 14.919], [5.772, 4.73, 18.762], [8.73, 4.683, 22.37], [4.92, 4.693, 20.847], [8.734, 8.186, 22.378], [7.582, 2.934, 21.947], [3.96, 1.174, 16.95], [5.189, 6.196, 16.725], [10.623, 9.975, 13.762], [2.334, 2.941, 21.949], [4.306, 8.132, 16.591], [1.038, 4.691, 22.323], [9.056, 9.934, 20.56], [1.306, 9.948, 18.177], [7.944, 8.102, 14.497], [10.174, 8.186, 20.852], [10.17, 4.686, 20.847], [1.085, 9.929, 20.37], [7.585, 6.435, 21.95], [7.823, 8.28, 18.814], [6.638, 9.909, 18.315], [3.486, 8.193, 22.38], [1.061, 3.028, 18.236], [8.276, 6.256, 17.408], [2.825, 6.912, 16.426], [10.338, 0.96, 18.479], [6.333, 9.932, 20.366], [6.293, 8.186, 22.323], [6.907, 9.867, 15.161], [4.532, 4.077, 14.669], [6.288, 4.689, 22.321], [2.334, 6.441, 21.953], [5.081, 1.104, 18.771], [1.081, 2.934, 20.365], [7.761, 3.148, 16.895], [9.207, 4.585, 16.778], [6.332, 6.436, 20.365], [2.229, 1.359, 17.98], [1.082, 6.435, 20.367], [10.07, 4.443, 18.602], [4.65, 3.037, 17.003], [3.48, 1.192, 22.371], [9.054, 2.933, 20.557], [10.368, 2.812, 16.569], [1.043, 8.185, 22.328], [1.039, 1.19, 22.322], [0.3, 4.756, 13.084], [6.446, 6.633, 18.267], [6.453, 8.391, 16.673], [10.17, 1.185, 20.848], [3.138, 9.632, 17.356], [4.741, 2.962, 12.359], [2.198, 2.924, 13.144], [10.455, 5.573, 15.661], [7.352, 6.586, 13.946], [5.597, 6.704, 13.586], [4.945, 9.11, 14.776], [3.765, 10.204, 14.01], [3.637, 3.94, 13.294], [0.666, 7.332, 14.024], [3.471, 1.069, 15.034], [5.537, 1.401, 12.468], [2.46, 9.096, 14.319]]}, "run_times": ["melt and quench of 2 cells with the learned potential PET-MAD, 64 runs (157 atoms): 1,964 to 4,456 s each on 4 vCPUs (AMD EPYC, Intel Xeon).", "r²SCAN relaxation, 128 runs (157 atoms): 90 to 927 s each on 16 vCPUs (AMD EPYC, Intel Xeon).", "HSE06 single point, 4 runs (157 atoms): 409 to 701 s each on 16 vCPUs (AMD EPYC)."]}